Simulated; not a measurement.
{"formula": "Ba(OH)At", "space_group": "Pnma", "property": "electric field gradients and quadrupole couplings", "method": {"name": "r²SCAN+rVV10", "program": "dft", "known_error": "In our tests on 74 crystals, 83 quadrupole couplings of various elements lay typically 10% from the measured ones, and within 25% four times in five, though small ones can be far off."}, "notes": ["The gradients are for atoms at rest. Vzz is the tensor's principal value of largest size. A coupling is the size of eQVzz/h, for the isotope's tabulated quadrupole moment Q (Stone, IAEA, INDC(NDS)-0833, 2021).", "Spin–orbit coupling is left out, which can move the gradients at and beside At. In our tests it moved some heavy elements' by next to nothing, and Bi's in Bi₂Se₃ by over half.", "We haven't compared a gradient at At with measurement, so the known error doesn't cover it.", "Our tests had no ²H. Where water or a CH₃, NH₃ or NH₄ group turns, a measured coupling is an average, and can be far smaller.", "The remaining notes are on the crystal's structure and ground state.", "Nearly all the compounds of At from which the hull is built are copies of like elements' compounds, so a missing competing phase is likelier than usual.", "Spin–orbit coupling, left out unless a result names it, is strong in At. In our r²SCAN tests it raised four astatides' formation energies by 0.2 eV per At atom, lowered KAtF₄'s by as much, and narrowed the astatides' gaps by up to 0.9 eV.", "The gap in r²SCAN+rVV10 is typically 20 to 30% too narrow, by our tests.", "With spin–orbit coupling a gap in r²SCAN+rVV10 is usually too narrow, so it needn't be nearer the real one than the gap without."], "values": {"sites": {"Ba": {"Vzz_1e21_V_per_m2": 12.2, "asymmetry": 0.67, "isotope": "137Ba", "quadrupole_coupling_size_MHz": 69.7, "highest_NQR_line_MHz": 37.4}, "O": {"Vzz_1e21_V_per_m2": 13.3, "asymmetry": 0.02, "Vzz_axis": "towards a neighbouring H", "isotope": "17O", "quadrupole_coupling_size_MHz": 8.26, "highest_NQR_line_MHz": 2.48}, "H": {"Vzz_1e21_V_per_m2": 4.5, "asymmetry": 0.01, "isotope": "2H", "quadrupole_coupling_size_MHz": 0.311, "highest_NQR_line_MHz": 0.234}, "At": {"Vzz_1e21_V_per_m2": -4.9, "asymmetry": 0.43}}}, "structure": {"cell": {"a": 8.157, "b": 4.523, "c": 11.234}, "sites": [["Ba", "4c", 0.185, 0.25, 0.0769], ["O", "4c", 0.3703, 0.25, 0.4657], ["H", "4c", 0.2938, 0.25, 0.4], ["At", "4c", 0.4715, 0.25, 0.8184]], "relaxed_in": "r²SCAN+rVV10", "starting_structure": "a guess, made by putting other elements into another crystal's structure, with its cell estimated from like compounds, by learned potentials and a fit to DFT's volumes"}, "ground_state": {"method": "r²SCAN+rVV10", "program": "dft", "energy_above_hull_meV_per_atom": 0, "magnetic_order": "none"}, "notes_on_the_results": {"notes": ["Among the atoms of O, Vzz lies along 2 different directions.", "By Löwdin's projections, O's p orbital along the axis of Vzz holds 1.47 electrons, and the two across it 1.79 each on average. These counts move charge from anions to cations, so they compare only between sites with like neighbours, and to about 0.03 electron. In our tests such counts followed large changes of a gradient, but not always those of about 10%."]}, "run_times": {"this_property": ["r²SCAN+rVV10 single point with electric field gradients (16 atoms, 96 k-points): 6 s on 16 vCPUs (AMD EPYC).", "r²SCAN+rVV10 single point (16 atoms, 96 k-points): 17 s on 16 vCPUs (Intel Xeon).", "Together these used 6.1 vCPU-minutes."]}}